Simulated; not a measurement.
{"material": "amorphous SiO₂/largely crystalline HfO₂ with an oxide layer of 75% Ag and 25% Be", "family": "dipole layers between amorphous silica and largely crystalline hafnia", "design": {"dopant": "Be", "codopant": "Ag", "share": 75}, "added_cations_1e14_per_cm2": {"Ag": 5.44, "Be": 1.81}, "method": "Learned potentials made this structure. NEP89 quenched the two films, and PET-MAD relaxed them, and then, with every mass set to 25 u, melted the middle of the stack at 5000 K, held it at 3200 K for 4.5 ps, cooled it to 1400 K in 9 ps and then to 100 K, and relaxed it. r²SCAN at 500 eV (PAW, Γ point, dipole correction) then relaxed it for up to 12 steps, towards 0.12 eV/Å. Atoms tagged 0 stayed where the potentials put them, and those tagged 2 moved as one body. The undoped stacks' and crystalline oxides' values were calculated beforehand in the DFT code, with the same PAW files. A threshold shift is the vacuum step of a blank, which is the same stack with a layer of HfO₂, less this stack's.", "check_against_measurements": "This method missed its check: for six elements, differences between mean shifts were 0.32 V off, where 0.25 was allowed and predicting no change gives 0.44. That supports a large change's direction, and not its size. The other quantities are unchecked. No measured shift was compared for Ag. No measured shift was compared for Be.", "limits": "There is no silicon channel, gate metal or fixed charge, and the layer was put at the interface by hand. The potentials have no explicit long-range electrostatics. PET-MAD's energies favour large dipoles more than r²SCAN's do, so it probably exaggerates differences between layers. The slab's free faces can set its gap. The melt's height is fixed by an assumed volume for each oxide, which the added thickness mostly repeats.", "note": "This is one small glass. Its step scatters from glass to glass by 0.6 to 1.2 V, depending on the layer, so only the mean of many is a prediction. A state's shares are as the DFT code divides it among the atoms, and another division would give other shares.", "zero_of_the_shifts": "The blank only adds HfO₂ to HfO₂, which should shift nothing, yet its vacuum step lies 0.26 ± 0.05 V from that of the stack with no layer, for an unknown cause. So the zero of these shifts is unsure by about that much, and those from the blank were mostly more negative than the measured ones.", "threshold_shift_of_all_cells_V": {"mean": -0.872, "standard_error": 0.078, "cells": 122, "mean_from_the_stack_with_no_layer": -0.612}, "r2SCAN": {"vacuum_step_hafnia_less_silica_eV": -1.087, "slab_gap_eV": 2.426, "highest_filled_state_shares": {"Si": 0.01, "O": 0.5, "Hf": 0.02, "Ag": 0.48, "Be": 0.0}, "lowest_empty_state_shares": {"Si": 0.02, "O": 0.39, "Hf": 0.03, "Ag": 0.55, "Be": 0.01}, "threshold_shift_V": -1.005, "largest_force_left_eV_per_angstrom": 0.084, "dopants": {"Ag": {"effective_coordination_number": 3.6, "oxygen_bond_angstrom": 2.367, "share_of_its_oxygens_on_Si": 0.39, "share_of_its_oxygens_on_Hf": 0.72}, "Be": {"effective_coordination_number": 2.95, "oxygen_bond_angstrom": 1.543, "share_of_its_oxygens_on_Si": 0.2, "share_of_its_oxygens_on_Hf": 0.6}}, "Si_O_Si_bridges": 45, "oxygens_on_one_Si": 6, "O_O_bonds": 0}, "structure_from_the_learned_potentials": {"cell_angstrom": [10.5, 10.5, 28.0], "elements": "Si O Si Si Si O O O O Si O O Si O O O O O Si O O Si O O Si Si O Si O Si O O O O Si O O Si O Si O O O Si Si O Si Si Si O Si O O O Si O O O O O O O O Si O O O O O Si O O O Hf Hf Hf Hf Hf Hf O Hf O Hf O O O O O Hf Hf O O O O Hf O O O Hf O O O O O Hf O O O O Hf Hf Hf Hf O O O O O O O O Hf O Hf O O O Hf O O O O Hf O O O O Hf O Hf O O Hf O Ag O Ag O Ag Be Be O O Ag O Ag Ag", "tags": "1111011000111011111000110010011000100100011110010011110001100100001101111212212111112121222112222111121212112122121122111121122111221122222212221111111111111", "positions_angstrom": [[8.726, 8.876, 11.744], [8.03, 10.29, 11.545], [6.03, 7.733, 11.687], [2.176, 7.038, 9.384], [8.864, 7.868, 6.31], [5.675, 1.329, 13.669], [1.22, 5.774, 9.747], [5.533, 2.681, 6.648], [7.373, 4.471, 6.008], [2.384, 2.802, 8.863], [2.252, 10.02, 12.083], [9.485, 4.255, 10.237], [4.842, 4.928, 11.791], [10.433, 10.126, 8.538], [3.864, 9.889, 9.995], [8.646, 1.352, 9.657], [8.994, 8.118, 10.324], [3.466, 1.885, 9.675], [7.834, 7.474, 9.357], [9.747, 3.645, 5.359], [7.304, 3.575, 8.452], [9.928, 2.061, 5.739], [5.686, 6.252, 12.233], [10.13, 8.99, 12.565], [4.35, 5.27, 8.768], [6.373, 3.944, 7.158], [2.413, 7.841, 10.772], [0.784, 9.171, 7.526], [3.167, 4.187, 8.648], [1.981, 4.729, 13.266], [0.779, 4.708, 12.12], [6.188, 0.344, 5.629], [8.029, 0.079, 7.474], [1.421, 7.861, 8.212], [0.572, 4.49, 10.527], [2.064, 2.247, 7.4], [4.922, 0.519, 7.981], [6.522, 2.618, 13.136], [10.311, 8.581, 6.389], [8.949, 4.845, 6.14], [3.718, 6.763, 8.847], [1.844, 3.311, 14.078], [7.467, 8.062, 12.499], [8.509, 4.563, 8.997], [4.592, 0.74, 9.525], [1.906, 10.106, 6.843], [2.13, 1.106, 6.267], [7.531, 1.134, 10.819], [5.07, 1.144, 6.481], [5.334, 5.141, 7.499], [3.31, 9.095, 11.265], [4.705, 8.636, 12.03], [5.996, 1.01, 10.295], [7.732, 5.886, 9.473], [7.746, 10.481, 5.868], [3.649, 1.097, 5.683], [9.071, 6.394, 5.635], [5.033, 4.916, 10.186], [7.173, 3.386, 14.354], [9.815, 1.931, 7.368], [0.899, 1.515, 5.268], [5.449, 3.594, 12.405], [9.45, 4.824, 7.697], [9.256, 0.728, 8.307], [8.181, 7.773, 7.795], [7.981, 8.925, 5.429], [1.936, 5.966, 14.316], [7.599, 2.266, 11.954], [8.751, 1.072, 5.151], [1.032, 9.764, 13.161], [6.431, 7.945, 10.1], [1.187, 3.114, 9.889], [6.945, 9.023, 16.679], [7.038, 9.058, 22.419], [5.342, 7.771, 16.995], [8.788, 6.474, 21.321], [5.285, 1.222, 21.318], [3.253, 2.246, 18.106], [5.285, 6.471, 21.322], [7.488, 3.928, 16.875], [7.251, 5.23, 18.544], [6.726, 6.372, 17.011], [8.689, 2.346, 17.476], [10.153, 0.564, 16.58], [1.784, 10.352, 22.789], [3.409, 9.052, 16.938], [0.04, 5.065, 20.841], [1.633, 6.264, 19.22], [0.037, 9.06, 22.42], [1.785, 6.472, 21.325], [0.033, 10.314, 20.836], [2.012, 0.886, 19.172], [8.674, 3.702, 19.016], [3.534, 10.309, 20.834], [0.036, 3.808, 22.422], [7.037, 2.335, 21.03], [1.784, 2.658, 22.846], [5.353, 6.104, 19.212], [0.122, 0.162, 18.583], [9.844, 3.201, 15.82], [8.837, 6.38, 19.166], [8.787, 7.909, 22.847], [1.671, 8.749, 14.204], [5.285, 10.35, 22.791], [7.262, 9.957, 18.449], [0.037, 7.59, 21.03], [10.492, 5.328, 17.336], [0.738, 7.713, 16.474], [8.784, 10.351, 22.795], [3.441, 9.692, 18.796], [8.787, 1.222, 21.32], [3.536, 9.058, 22.419], [0.202, 4.21, 18.945], [1.786, 7.912, 22.849], [2.526, 1.754, 16.348], [2.193, 3.748, 18.927], [7.038, 10.308, 20.835], [3.535, 7.584, 21.033], [4.602, 0.92, 18.775], [8.778, 0.926, 19.195], [1.387, 8.988, 18.803], [0.794, 1.881, 15.38], [0.036, 2.342, 21.027], [2.591, 7.577, 15.554], [7.13, 1.081, 17.335], [7.037, 7.585, 21.031], [8.783, 5.1, 22.792], [3.558, 5.305, 18.653], [5.395, 8.91, 18.774], [9.216, 9.031, 18.417], [5.286, 2.658, 22.844], [3.532, 5.057, 20.839], [0.116, 7.416, 18.3], [4.566, 3.742, 17.883], [7.034, 5.059, 20.836], [3.535, 2.335, 21.031], [5.284, 5.1, 22.794], [3.535, 3.807, 22.422], [8.788, 2.659, 22.848], [1.783, 1.224, 21.316], [8.849, 5.442, 15.113], [5.286, 7.909, 22.845], [7.036, 3.806, 22.42], [1.786, 5.101, 22.801], [5.259, 9.85, 14.462], [0.174, 2.351, 18.177], [7.326, 7.147, 14.777], [0.599, 0.662, 13.816], [10.198, 6.985, 14.235], [9.871, 4.782, 16.043], [7.8, 4.306, 15.358], [4.666, 7.844, 15.063], [3.562, 6.436, 17.035], [9.122, 9.088, 15.862], [3.316, 4.939, 12.318], [5.623, 2.286, 16.108], [3.674, 2.109, 13.932]]}, "structure_after_r2SCAN": {"cell_angstrom": [10.5, 10.5, 28.0], "elements": "Si O Si Si Si O O O O Si O O Si O O O O O Si O O Si O O Si Si O Si O Si O O O O Si O O Si O Si O O O Si Si O Si Si Si O Si O O O Si O O O O O O O O Si O O O O O Si O O O Hf Hf Hf Hf Hf Hf O Hf O Hf O O O O O Hf Hf O O O O Hf O O O Hf O O O O O Hf O O O O Hf Hf Hf Hf O O O O O O O O Hf O Hf O O O Hf O O O O Hf O O O O Hf O Hf O O Hf O Ag O Ag O Ag Be Be O O Ag O Ag Ag", "tags": "1111011000111011111000110010011000100100011110010011110001100100001101111212212111112121222112222111121212112122121122111121122111221122222212221111111111111", "positions_angstrom": [[8.715, 8.854, 11.721], [8.024, 10.271, 11.535], [6.013, 7.706, 11.664], [2.169, 7.022, 9.376], [8.864, 7.868, 6.31], [5.752, 1.239, 13.532], [1.205, 5.764, 9.738], [5.533, 2.681, 6.648], [7.373, 4.471, 6.008], [2.384, 2.802, 8.863], [2.252, 10.026, 12.0], [9.472, 4.247, 10.236], [4.861, 4.881, 11.744], [10.433, 10.126, 8.538], [3.882, 9.867, 9.96], [8.649, 1.342, 9.652], [8.977, 8.109, 10.298], [3.463, 1.878, 9.677], [7.815, 7.465, 9.344], [9.747, 3.645, 5.359], [7.304, 3.575, 8.452], [9.928, 2.061, 5.739], [5.662, 6.225, 12.204], [10.14, 8.944, 12.502], [4.35, 5.27, 8.768], [6.373, 3.944, 7.158], [2.409, 7.822, 10.76], [0.784, 9.171, 7.526], [3.167, 4.187, 8.648], [2.026, 4.629, 13.193], [0.776, 4.65, 12.104], [6.188, 0.344, 5.629], [8.029, 0.079, 7.474], [1.421, 7.861, 8.212], [0.561, 4.472, 10.51], [2.064, 2.247, 7.4], [4.922, 0.519, 7.981], [6.542, 2.578, 13.069], [10.311, 8.581, 6.389], [8.949, 4.845, 6.14], [3.718, 6.763, 8.847], [1.915, 3.212, 14.0], [7.451, 8.039, 12.465], [8.506, 4.56, 8.994], [4.594, 0.735, 9.523], [1.906, 10.106, 6.843], [2.13, 1.106, 6.267], [7.536, 1.119, 10.81], [5.07, 1.144, 6.481], [5.334, 5.141, 7.499], [3.316, 9.077, 11.226], [4.694, 8.612, 12.003], [5.996, 1.007, 10.294], [7.726, 5.88, 9.464], [7.746, 10.481, 5.868], [3.649, 1.097, 5.683], [9.071, 6.394, 5.635], [5.08, 4.893, 10.146], [7.146, 3.356, 14.3], [9.815, 1.931, 7.368], [0.899, 1.515, 5.268], [5.467, 3.548, 12.345], [9.45, 4.824, 7.697], [9.256, 0.728, 8.307], [8.181, 7.773, 7.795], [7.981, 8.925, 5.429], [2.026, 5.86, 14.238], [7.653, 2.275, 11.91], [8.751, 1.072, 5.151], [1.052, 9.696, 13.075], [6.41, 7.928, 10.076], [1.168, 3.101, 9.863], [7.045, 8.864, 16.539], [7.145, 8.889, 22.259], [5.436, 7.623, 16.859], [8.895, 6.305, 21.16], [5.392, 1.053, 21.158], [3.34, 2.091, 17.955], [5.393, 6.302, 21.162], [7.579, 3.79, 16.777], [7.363, 5.094, 18.404], [6.821, 6.216, 16.861], [8.772, 2.195, 17.339], [10.21, 0.42, 16.441], [1.892, 10.184, 22.629], [3.505, 8.936, 16.79], [0.148, 4.896, 20.681], [1.741, 6.106, 19.059], [0.144, 8.892, 22.26], [1.893, 6.303, 21.165], [0.14, 10.146, 20.676], [2.112, 0.734, 19.017], [8.798, 3.549, 18.885], [3.642, 10.141, 20.674], [0.144, 3.64, 22.262], [7.145, 2.166, 20.87], [1.891, 2.49, 22.686], [5.446, 5.944, 19.054], [0.22, 0.004, 18.429], [9.882, 3.068, 15.671], [8.953, 6.231, 19.01], [8.895, 7.741, 22.687], [1.732, 8.649, 14.059], [5.393, 10.182, 22.631], [7.369, 9.804, 18.293], [0.145, 7.422, 20.87], [10.604, 5.173, 17.175], [0.861, 7.588, 16.341], [8.892, 10.182, 22.635], [3.548, 9.549, 18.65], [8.895, 1.054, 21.16], [3.644, 8.889, 22.258], [0.307, 4.06, 18.786], [1.893, 7.743, 22.689], [2.598, 1.579, 16.208], [2.298, 3.592, 18.788], [7.146, 10.139, 20.674], [3.643, 7.416, 20.873], [4.704, 0.793, 18.645], [8.883, 0.774, 19.038], [1.494, 8.839, 18.662], [0.846, 1.773, 15.291], [0.143, 2.174, 20.867], [2.696, 7.482, 15.412], [7.225, 0.923, 17.174], [7.145, 7.416, 20.871], [8.891, 4.932, 22.632], [3.652, 5.153, 18.487], [5.488, 8.764, 18.625], [9.325, 8.884, 18.241], [5.394, 2.49, 22.684], [3.64, 4.889, 20.678], [0.225, 7.27, 18.146], [4.63, 3.598, 17.68], [7.141, 4.89, 20.676], [3.643, 2.167, 20.871], [5.392, 4.931, 22.634], [3.642, 3.638, 22.262], [8.895, 2.49, 22.688], [1.891, 1.055, 21.156], [8.936, 5.322, 14.99], [5.394, 7.741, 22.685], [7.144, 3.638, 22.26], [1.893, 4.933, 22.641], [5.342, 9.808, 14.424], [0.289, 2.204, 17.983], [7.441, 7.038, 14.666], [0.601, 0.579, 13.735], [10.283, 6.883, 14.154], [9.959, 4.641, 15.893], [7.862, 4.228, 15.278], [4.772, 7.749, 14.925], [3.657, 6.313, 16.887], [9.18, 9.026, 15.635], [3.312, 4.852, 12.187], [5.688, 2.236, 16.027], [3.732, 1.945, 13.933]]}, "run_times": ["melt and quench of 2 cells with the learned potential PET-MAD, 64 runs (157 atoms): 2,013 to 5,368 s each on 4 vCPUs (AMD EPYC, Intel Xeon).", "r²SCAN relaxation, 124 runs (157 atoms): 107 to 749 s each on 16 vCPUs (AMD EPYC, Intel Xeon).", "HSE06 single point, 4 runs (157 atoms): 592 to 692 s each on 16 vCPUs (AMD EPYC)."]}